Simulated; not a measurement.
{"formula": "Cs2AgSbCl6", "space_group": "Fm-3m", "property": "the gap in a hybrid made for molecules, with unscreened exchange at long range", "method": {"name": "a long-range corrected hybrid, starting from the crystal as relaxed in r²SCAN+rVV10", "program": "dft", "settings": {"hybrid": "CAM-B3LYP"}, "run_in": "CAM-B3LYP", "as_run": ["The DFT code calculated the crystal as relaxed in r²SCAN+rVV10, with no atom moved, in CAM-B3LYP, which has 19% exact exchange at short range and 65% at long range, with parameters fitted to molecules."], "in_general": "CAM-B3LYP (Yanai et al., 2004) and LC-ωPBE (Vydrov and Scuseria, 2006) lack a crystal's screening. Spin–orbit coupling and zero-point motion are left out. Allowing for those, in our tests CAM-B3LYP's gaps were 1 to 3 eV too wide in semiconductors and main-group oxides, and LC-ωPBE's 4 to 5, reaching 5 and 7 with partly filled d shells. CAM-B3LYP was within about 1 eV in alkali halides and alkaline-earth fluorides. The DFT code gives the levels and the moments. Our own scripts find the band edges, taking levels between the k-mesh's points from a like hybrid of shorter range."}, "notes": ["The DFT code calculated the crystal as relaxed in r²SCAN+rVV10, with no atom moved, in CAM-B3LYP, which has 19% exact exchange at short range and 65% at long range, with parameters fitted to molecules."], "values": {"band_gap_by_CAM-B3LYP_in_eV": 4.78}, "structure": {"cell": {"a": 10.616}, "sites": [["Cs", "8c", 0.25, 0.25, 0.25], ["Ag", "4a", 0, 0, 0], ["Sb", "4b", 0.5, 0.5, 0.5], ["Cl", "24e", 0.2512, 0, 0]], "relaxed_in": "r²SCAN+rVV10", "starting_structure": "a measured one from the Crystallography Open Database"}, "notes_on_the_results": {"notes": ["Band gap (CAM-B3LYP): 4.78 eV, indirect, from X to L. The least direct gap is 5.92 eV, at a point near k = (0.78, 0.44, 0.22). r²SCAN+rVV10's own gap is 1.56 eV, and its least direct gap is 2.65 eV. Here k is in the reciprocal axes of the conventional cell."]}, "run_times": {"this_calculation": ["CAM-B3LYP single point (10 atoms, 3×3×3 k-mesh): 17 s on 16 vCPUs (AMD EPYC).", "The DFT code, double-range-separated hybrid single point with band energies (10 atoms, 3×3×3 k-mesh, bands at 4 k-points): 39 s on 16 vCPUs (Intel Xeon).", "Together these used 15 vCPU-minutes."]}}